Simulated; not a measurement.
{"series": "Capture at the (+1/0) level of Ni on a group-IV site, in several hosts", "what_changes": "the host", "about": "These values are gathered from the members' own records, and the series may have further members that aren't given here. A pair of members is compared in the methods that have both. The methods disagree on it if two put it in opposite orders, each by more than any stated margin, and it's otherwise too close to tell if one is within that margin. Signs are counted likewise. A percentage is null where the mean size is within the margin. Agreement between methods doesn't show that they're right.", "quantities": [{"quantity": "the level above the valence band, in eV", "methods_and_checks": ["DFT, in supercells of 120 to 224 sites, with the screened hybrid HSE06, r²SCAN with 1/ε∞ of exact exchange (DD-r²SCAN), the middle-range hybrid HISS and plain r²SCAN. Each has its own band edges and its own curves, along the line between the two charges' minima. A small v is a vacancy. HSE06's levels passed their lab check, missing 55 measured ones, mostly in Si, Ge and GaN, by 0.13 eV on average (10% of the gap), while HISS's and r²SCAN's failed it. HSE06's differences within a host missed by 0.14 eV, nearly their own mean size, its only three in oxides were about 0.4 eV too shallow, and no gate oxide or silicon nitride was checked."], "members": [{"member": "Ni_Si in SiGe, ordered as zinc blende (the real alloy is random)", "note": "Its own record has further notes."}, {"member": "Ni_Si in silicon", "note": "Its own record has further notes.", "HSE06": 0.12, "DD-r²SCAN": 0.17, "HISS": 0.22, "r²SCAN": 0.08}, {"member": "Ni_Si in 3C-SiC", "HSE06": 0.5, "DD-r²SCAN": 0.61, "HISS": 0.56, "r²SCAN": 0.41}, {"member": "Ni_Si in 4H-SiC", "note": "It lies on the hexagonal site of Si.", "HSE06": 0.4, "DD-r²SCAN": 0.52, "HISS": 0.46, "r²SCAN": 0.32}, {"member": "Ni_C in diamond", "note": "Its own record has further notes.", "HSE06": 1.39, "DD-r²SCAN": 1.49, "HISS": 1.55, "r²SCAN": 1.11}]}, {"quantity": "the mean of the two charges' relaxation energies, in eV", "methods_and_checks": ["DFT, in supercells of 120 to 224 sites, with the screened hybrid HSE06, r²SCAN with 1/ε∞ of exact exchange (DD-r²SCAN), the middle-range hybrid HISS and plain r²SCAN. Each has its own band edges and its own curves, along the line between the two charges' minima. A small v is a vacancy. These missed their lab check: 20 in HSE06, mostly in GaN, were too large by 0.17 eV on average (53% of their mean), as an offset and not a factor, though changes within a host were good to 28%."], "members": [{"member": "Ni_Si in SiGe, ordered as zinc blende (the real alloy is random)", "note": "Its own record has further notes. HSE06's rests on an extended curve.", "HSE06": 0.06, "HISS": 0.11, "r²SCAN": 0.03}, {"member": "Ni_Si in silicon", "note": "Its own record has further notes.", "HSE06": 0.15, "DD-r²SCAN": 0.13, "HISS": 0.2, "r²SCAN": 0.1}, {"member": "Ni_Si in 3C-SiC", "HSE06": 0.28, "DD-r²SCAN": 0.28, "HISS": 0.31, "r²SCAN": 0.23}, {"member": "Ni_Si in 4H-SiC", "note": "It lies on the hexagonal site of Si.", "HSE06": 0.28, "DD-r²SCAN": 0.28, "HISS": 0.31, "r²SCAN": 0.24}, {"member": "Ni_C in diamond", "note": "Its own record has further notes.", "HSE06": 0.21, "DD-r²SCAN": 0.21, "HISS": 0.23, "r²SCAN": 0.18}]}, {"quantity": "the classical barrier to capturing an electron, in eV, where the level is in the gap and the curves give one under 2.5", "methods_and_checks": ["DFT, in supercells of 120 to 224 sites, with the screened hybrid HSE06, r²SCAN with 1/ε∞ of exact exchange (DD-r²SCAN), the middle-range hybrid HISS and plain r²SCAN. Each has its own band edges and its own curves, along the line between the two charges' minima. A small v is a vacancy. These missed their lab check: half of 16 in HSE06 were 0.12 to 2.3 eV where the measured activation energy is under 0.09, so a high one doesn't show that the real capture is slow."], "members": [{"member": "Ni_Si in SiGe, ordered as zinc blende (the real alloy is random)", "note": "Its own record has further notes. HSE06's is over 2.5."}, {"member": "Ni_Si in silicon", "note": "Its own record has further notes. HSE06's is not found, as too few points count. DD-r²SCAN's rests on an extended curve."}, {"member": "Ni_Si in 3C-SiC", "note": "HSE06's and DD-r²SCAN's rest on an extended curve."}, {"member": "Ni_Si in 4H-SiC", "note": "It lies on the hexagonal site of Si. HSE06's is over 2.5."}, {"member": "Ni_C in diamond", "note": "Its own record has further notes. HSE06's is over 2.5."}]}, {"quantity": "the classical barrier to capturing a hole, in eV, where the level is in the gap and the curves give one under 2.5", "methods_and_checks": ["DFT, in supercells of 120 to 224 sites, with the screened hybrid HSE06, r²SCAN with 1/ε∞ of exact exchange (DD-r²SCAN), the middle-range hybrid HISS and plain r²SCAN. Each has its own band edges and its own curves, along the line between the two charges' minima. A small v is a vacancy. These missed their lab check: half of 16 in HSE06 were 0.12 to 2.3 eV where the measured activation energy is under 0.09, so a high one doesn't show that the real capture is slow."], "members": [{"member": "Ni_Si in SiGe, ordered as zinc blende (the real alloy is random)", "note": "Its own record has further notes. HSE06's and r²SCAN's rest on an extended curve.", "HSE06": 0.0, "HISS": 0.0, "r²SCAN": 0.01}, {"member": "Ni_Si in silicon", "note": "Its own record has further notes. DD-r²SCAN's and HISS's rest on an extended curve.", "HSE06": 0.0, "DD-r²SCAN": 0.01, "HISS": 0.0, "r²SCAN": 0.0}, {"member": "Ni_Si in 3C-SiC", "note": "HSE06's, DD-r²SCAN's and HISS's rest on an extended curve.", "DD-r²SCAN": 0.13}, {"member": "Ni_Si in 4H-SiC", "note": "It lies on the hexagonal site of Si. HSE06's, DD-r²SCAN's, HISS's and r²SCAN's rest on an extended curve.", "HSE06": 0.02, "HISS": 0.03, "r²SCAN": 0.01}, {"member": "Ni_C in diamond", "note": "Its own record has further notes. HSE06's, DD-r²SCAN's, HISS's and r²SCAN's rest on an extended curve."}]}]}